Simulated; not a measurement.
{"material": "amorphous Al₅₄Zr₂₀Sr₁₆Y₁₀ oxynitride with 44% N", "family": "amorphous high-κ oxides", "design": {"base": "Al", "second": "Y", "second_percent": 10, "third": "Sr", "third_percent": 16, "fourth": "Zr", "fourth_percent": 20, "nitrogen": 44}, "nominal_atomic_percent": {"Al": 24.04, "N": 24.41, "O": 31.07, "Sr": 7.12, "Y": 4.45, "Zr": 8.91}, "method": "One cell of this glass, which learned potentials quenched from the melt and DFT then relaxed. One cell's values scatter about the glass's. Springs kept the hot anions from pairing. So fast a quench leaves more disorder than a real glass has, and the composition may really crystallise or unmix. VASP then calculated the cells in r²SCAN+rVV10 at one k-point, without spin. A cell counts as relaxed if no force is over 0.15 eV/Å. A learned potential proposes how the ions follow a strain or a field, and directions in which it slides are pinned. That can leave one cell's modulus a fifth too high. The moduli are Voigt's averages, an upper bound. Neighbours are counted within 1.32 times the cation's usual distance to its three nearest anions, and their means are over the cations. The mean bond length averages each kind of bond's median. The formation energy is from the elements' crystals and molecules, whose runs had their own cutoff and k-meshes, with no correction. The electrons' responses are plain r²SCAN's. The spectrum is of independent electrons on a finer mesh, with the empty bands raised by HSE06's shift. Tauc's line is fitted where α is 30,000 to 200,000 per cm, and no gap is given where it ends well below the cells' lowest transitions. The index is at 633 nm, from ε∞ in a finite field, with that spectrum's dispersion.", "check_against_measurements": {"summary": "Against measurements on dense films and bulk glasses of oxides and oxynitrides, this method's mean error, and its root-mean-square error in a change, were: density 1% low and 5% (45 cases); Young's modulus 18% low and 21% (29 cases); index 1% high and 3% (34 cases); dielectric constant κ 3% low and 37% (76 cases); Tauc gap 13% low and 23% (31 cases, and 1 with no value). Over amorphous materials of all sorts, they were 1% high and 2% for 50 bond lengths, and 1% high and 13% for 53 coordination numbers. No formation energy or thermal conductivity was compared.", "properties": {"density": {"bar": "met", "least_change_taken_as_resolved": "12%"}, "Young's modulus": {"bar": "missed, with an error in a change of 21% (23% among films), against a bar of 11% and 64% for predicting no change", "least_change_taken_as_resolved": "26%"}, "refractive index": {"bar": "missed, with an error in a change of 4.1% among films, against a bar of 3.5% and 19% for predicting no change", "least_change_taken_as_resolved": "7%"}, "dielectric constant κ": {"bar": "missed, with an error in a change of 37% (45% among films), against a bar of 15% and 90% for predicting no change", "least_change_taken_as_resolved": "57%"}, "Tauc gap": {"bar": "missed, with an error in a change of 23%, against a bar of 9% and 39% for predicting no change", "least_change_taken_as_resolved": "26%"}, "mean bond length": {"bar": "missed, with an error in a change of 2.7% among films, against a bar of 2% and 22% for predicting no change", "least_change_taken_as_resolved": "4%"}, "mean coordination number": {"bar": "missed, with an error in a change of 13% (15% among films), against a bar of 10% and 69% for predicting no change", "least_change_taken_as_resolved": "17%"}}}, "atoms_in_the_cell": {"Al": 24, "N": 25, "O": 31, "Sr": 7, "Y": 5, "Zr": 9}, "density_g_per_cm3": 4.19, "youngs_modulus_gpa": 145.656, "mean_coordination": 5.089, "mean_bond_length_angstrom": 2.149, "formation_energy_ev_per_atom": -2.486, "static_dielectric_constant": 14.035, "refractive_index": 2.088, "tauc_gap_ev": 3.716, "bulk_modulus_gpa": 111.281, "shear_modulus_gpa": 56.815, "electronic_dielectric_constant": 4.165, "hse06_gap_between_levels_at_gamma_ev": 3.643, "failures": [], "structure_from_the_learned_potential": {"cubic_cell_side_angstrom": 11.033, "positions_angstrom": {"Al": [[8.136, 6.296, 0.266], [7.034, 5.478, 6.135], [6.424, 7.058, 9.068], [5.282, 10.863, 6.019], [5.169, 9.156, 8.284], [10.944, 1.707, 6.153], [9.044, 0.224, 0.995], [4.956, 5.296, 10.835], [9.246, 1.959, 2.847], [9.157, 3.847, 4.587], [2.886, 2.734, 7.016], [10.637, 0.261, 9.244], [4.433, 6.171, 3.804], [2.039, 6.196, 1.864], [1.042, 7.702, 7.626], [10.683, 4.644, 1.472], [0.242, 4.568, 7.28], [0.135, 10.518, 3.794], [10.147, 10.196, 7.004], [5.607, 8.132, 5.03], [7.412, 6.626, 3.473], [2.865, 9.654, 2.015], [7.454, 8.506, 7.248], [8.406, 9.17, 10.014]], "N": [[3.439, 1.966, 8.566], [2.017, 10.63, 3.402], [8.261, 1.928, 1.237], [8.134, 5.412, 4.625], [10.231, 3.506, 3.056], [8.067, 2.296, 4.305], [3.48, 10.494, 5.922], [0.816, 9.422, 6.941], [7.001, 8.346, 3.891], [0.45, 5.766, 2.824], [9.157, 4.818, 0.282], [1.728, 1.557, 6.156], [10.023, 1.01, 7.63], [5.838, 9.17, 6.503], [6.894, 8.913, 9.003], [3.021, 5.204, 3.269], [10.122, 0.301, 2.537], [7.826, 2.681, 9.165], [8.054, 9.77, 0.705], [7.293, 6.656, 7.47], [10.851, 6.337, 7.452], [2.162, 2.567, 3.155], [6.548, 1.05, 6.658], [10.535, 3.557, 5.876], [6.369, 6.493, 10.824]], "O": [[5.35, 3.709, 0.468], [5.343, 6.135, 5.465], [8.265, 6.86, 1.937], [3.376, 5.56, 0.622], [2.96, 2.245, 0.539], [1.335, 0.33, 9.306], [5.3, 0.561, 4.332], [9.738, 9.793, 8.97], [4.092, 2.848, 5.718], [6.825, 3.77, 6.554], [5.257, 2.883, 3.091], [5.834, 6.067, 2.746], [0.713, 5.858, 0.31], [2.181, 7.996, 1.816], [10.821, 4.133, 8.972], [4.595, 9.577, 1.608], [4.079, 7.897, 4.157], [1.109, 7.561, 9.379], [4.664, 7.455, 8.657], [4.541, 4.787, 9.155], [0.249, 3.159, 0.559], [2.255, 10.547, 0.61], [0.041, 8.775, 4.023], [8.831, 9.191, 6.409], [10.422, 0.201, 5.26], [2.096, 4.339, 7.236], [3.738, 10.023, 8.849], [2.472, 7.251, 6.652], [10.183, 0.854, 10.791], [9.114, 7.461, 10.338], [5.268, 0.91, 10.467]], "Sr": [[2.046, 3.905, 10.006], [9.858, 7.168, 5.375], [5.918, 0.793, 1.647], [8.034, 10.573, 4.564], [3.026, 8.167, 10.482], [10.533, 8.012, 1.746], [7.19, 4.04, 2.048]], "Y": [[2.217, 8.753, 4.988], [5.578, 2.719, 9.342], [6.404, 8.399, 1.566], [3.931, 5.841, 7.278], [1.085, 1.339, 1.496]], "Zr": [[3.705, 3.582, 2.065], [3.344, 0.679, 10.186], [2.205, 10.911, 7.451], [8.153, 2.141, 7.327], [10.603, 6.163, 9.597], [6.067, 2.464, 5.062], [3.041, 1.083, 4.514], [9.3, 2.881, 10.587], [1.053, 4.15, 3.973]]}}, "structure_relaxed_by_dft": {"cubic_cell_side_angstrom": 11.015, "positions_angstrom": {"Al": [[8.121, 6.286, 0.264], [7.033, 5.478, 6.129], [6.417, 7.034, 9.05], [5.283, 10.848, 6.022], [5.156, 9.132, 8.266], [10.93, 1.712, 6.139], [9.029, 0.228, 0.992], [4.948, 5.264, 10.816], [9.226, 1.956, 2.844], [9.139, 3.842, 4.582], [2.873, 2.741, 7.002], [10.621, 0.258, 9.229], [4.423, 6.151, 3.805], [2.038, 6.186, 1.867], [1.04, 7.698, 7.608], [10.664, 4.645, 1.471], [0.227, 4.559, 7.271], [0.125, 10.502, 3.789], [10.132, 10.194, 6.979], [5.596, 8.119, 5.027], [7.395, 6.607, 3.464], [2.858, 9.644, 2.015], [7.448, 8.501, 7.246], [8.384, 9.16, 9.998]], "N": [[3.422, 1.955, 8.542], [2.001, 10.622, 3.395], [8.251, 1.928, 1.231], [8.122, 5.402, 4.617], [10.203, 3.507, 3.042], [8.056, 2.3, 4.303], [3.481, 10.477, 5.899], [0.819, 9.414, 6.917], [6.993, 8.329, 3.884], [0.45, 5.763, 2.815], [9.149, 4.814, 0.28], [1.73, 1.56, 6.136], [10.02, 1.016, 7.622], [5.834, 9.159, 6.494], [6.869, 8.894, 8.994], [3.004, 5.189, 3.276], [10.094, 0.299, 2.535], [7.828, 2.68, 9.155], [8.03, 9.761, 0.709], [7.307, 6.652, 7.461], [10.829, 6.33, 7.445], [2.16, 2.559, 3.152], [6.513, 1.068, 6.694], [10.528, 3.558, 5.855], [6.353, 6.467, 10.807]], "O": [[5.338, 3.679, 0.473], [5.349, 6.123, 5.458], [8.251, 6.841, 1.933], [3.37, 5.53, 0.633], [2.957, 2.227, 0.538], [1.333, 0.336, 9.287], [5.317, 0.57, 4.348], [9.712, 9.784, 8.956], [4.086, 2.886, 5.722], [6.838, 3.773, 6.558], [5.238, 2.875, 3.104], [5.818, 6.047, 2.74], [0.722, 5.855, 0.309], [2.192, 7.982, 1.816], [10.779, 4.114, 8.958], [4.593, 9.591, 1.621], [4.072, 7.877, 4.153], [1.104, 7.549, 9.358], [4.656, 7.43, 8.633], [4.528, 4.766, 9.138], [0.268, 3.168, 0.567], [2.24, 10.508, 0.599], [0.024, 8.763, 4.004], [8.814, 9.192, 6.394], [10.406, 0.207, 5.252], [2.071, 4.328, 7.254], [3.72, 9.986, 8.83], [2.463, 7.237, 6.634], [10.188, 0.844, 10.787], [9.09, 7.452, 10.317], [5.268, 0.892, 10.413]], "Sr": [[2.049, 3.892, 9.979], [9.831, 7.164, 5.363], [5.918, 0.812, 1.604], [8.012, 10.552, 4.533], [3.016, 8.135, 10.466], [10.524, 7.999, 1.734], [7.187, 4.033, 2.031]], "Y": [[2.207, 8.736, 4.967], [5.565, 2.691, 9.277], [6.388, 8.383, 1.571], [3.915, 5.82, 7.258], [1.08, 1.321, 1.482]], "Zr": [[3.704, 3.585, 2.061], [3.331, 0.665, 10.169], [2.212, 10.89, 7.435], [8.153, 2.137, 7.326], [10.585, 6.151, 9.59], [6.057, 2.477, 5.068], [3.046, 1.083, 4.511], [9.304, 2.881, 10.568], [1.041, 4.125, 3.966]]}}, "run_times": ["melt and quench on the learned potential PET-MAD-S 1.6 (with VASP's single points, to correct its pressure), 6 runs (99 to 101 atoms): 8,037 to 12,166 s each on 4 vCPUs (AMD EPYC).", "r²SCAN+rVV10 relaxation in VASP, 6 runs (99 to 101 atoms): 272 to 902 s each on 16 vCPUs (AMD EPYC).", "r²SCAN response to a field in VASP, 4 runs (99 to 101 atoms): 920 to 1,903 s each on 16 vCPUs (AMD EPYC, Intel Xeon).", "r²SCAN+rVV10 force constants in VASP, 4 runs (99 to 101 atoms): 512 to 1,070 s each on 16 vCPUs (AMD EPYC, Intel Xeon).", "r²SCAN+rVV10 elastic constants in VASP, 6 runs (99 to 101 atoms): 648 to 1,499 s each on 16 vCPUs (AMD EPYC, Intel Xeon).", "HSE06 levels in VASP, 4 runs (99 to 101 atoms): 155 to 515 s each on 16 vCPUs (AMD EPYC, Intel Xeon).", "r²SCAN optical spectrum in VASP, 4 runs (99 to 101 atoms): 448 to 780 s each on 16 vCPUs (AMD EPYC, Intel Xeon)."]}